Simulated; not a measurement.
{"film": "amorphous InGaZnO₄ (cooled at 270 K/ps)", "defect": "one added H", "method": "Plane-wave PAW DFT in VASP 6.6.1, with the potentials In_d, Ga_d_GW, Zn, O and H, at 450 eV, in a periodic amorphous cell of about 72 metal atoms, made self-consistent at the one k-point (¼, ¼, ¼). Each run begins with a rough one in PBEsol, which in a charged cell gives a BRMIX warning, as it starts from neutral atoms. Every run is a single point at a structure that r²SCAN relaxed in our DFT code, in a cell that a learned potential had quenched. A defect's structure is a minimum from a search about one site. It needn't be the lowest there, nor its charge the stable one. The cell has one defect for about 100 O, and a uniform background cancels any charge. Its O are matched to the perfect film's by the least movement, which also names any vacant site, and a distance from the defect is from the nearest of that site and its H. r²SCAN and LAK are meta-GGAs, and HSE06 is a screened hybrid. A shift is a core electron's binding energy, as XPS sees it, less its element's mean in the perfect cell. An initial-state shift has no hole, and is that of the depth of r²SCAN's 1s level, for the metals too. A shift with the hole comes from the cost in total energy of taking an electron from one atom's O 1s, In 3d, Ga 2p or Zn 2p shell and out of the cell, while the valence electrons relax, without spin, and the atoms and the other core electrons are held. That cost less the 1s level's depth is set against its mean over eight O, or two atoms of that metal, drawn at random from the perfect cell, and the difference is added to the initial-state shift. A defect's cell is aligned with the perfect one on the levels of the half of the atoms that lie furthest from the defect. The atoms described are any hydroxyl's O, the nearest metal to any H on metal and, where electrons are trapped, the nearby metal or pair of metals whose spheres gain most s electrons in r²SCAN. Beside an H, those must also match the metals that hold the electrons in our DFT code. If that leaves no O or no metal, the most changed one is added, which is that within 4 Å whose 1s level the defect moves most, up or down. In, Ga and Zn count as bonded to O within 2.65, 2.35 and 2.5 Å, and to H within 2.45, 2.2 and 2.25, and H to O within 1.3.", "film's_making": "The film is modelled by 8 cubic, periodic and stoichiometric cells of 168 atoms, with no surface and no hydrogen of their own. A learned potential cooled each from a melt, at 270 K/ps from 1,900 to 700 K, at no pressure. r²SCAN relaxed the cells to zero pressure, though a cube keeps a shear stress of about 1 GPa, and aged them: it put a vacancy (neutral, and +2) or a proton at each O, or a hydride beside each metal atom, relaxed, undid that and relaxed again, and kept any form that was over 0.04 eV lower with no O–O or metal–metal bond. A wider search can still find lower ones. A sputtered or ALD film isn't made so, and its structure may differ.", "known_errors": "An initial-state shift can have the wrong sign beside a defect: in our first 450 or so defects, r²SCAN's hole added 0.4 to 1.0 eV at a hydroxyl, and took 0.3 to 1.0 eV from a metal with trapped electrons, 0.2 ± 0.1 from a hydride's metal and 0.1 ± 0.2 from an O beside a vacancy. Beside a charged defect that was alone, with no free carriers, the shifts would be roughly 0.2 eV higher for each positive charge and lower for each negative one, which can be 100% of them, and that isn't added. The few drawn atoms leave the zero of the shifts with a hole unsure by about 0.04 eV, or 8% of a shift of 0.5 eV. In five defects' cells, a cutoff of 600 eV or four k-points moved r²SCAN's shifts by at most 0.01 eV, or 2% of their mean size. Between gases, such shifts were within about 5% of those of PySCF with all electrons, though each metal had only two or three gases. No larger cell was tried, and no second code has repeated a film.", "lab_check": "Against hydroxyls' measured O 1s shifts in eight crystalline hydroxides and oxyhydroxides, r²SCAN's were 14% (0.16 eV) off on average, mostly too small, which passes our bar of 25%. LAK's and HSE06's were 12% off. In amorphous InGaZnO₄, ZnGa₂O₄ and ZnAl₂O₄, seven separations of O 1s from a metal's line, less the same in that metal's own oxide, were 92% (0.23 eV) off in r²SCAN, which misses that bar, though the sources themselves scatter by 0.1 to 0.3 eV. The shifts of metal–metal bonds in GaSe and InSe had the right sign and were 33% too small, but are too few for a test. No shift at a vacancy or a hydride was checked.", "series": "XPS shifts: added H atoms in amorphous InGaZnO₄ (cooled at 270 K/ps)", "cell": {"name": "cell 6, site 118", "atoms_with_no_defect": "In24 Ga24 Zn24 O96", "side_Å": 12.91, "film's_density_g/cm³": 5.75}, "charge": "+1", "hydrogen_is": "a hydroxyl", "atoms_within_4_Å_of_the_defect_or_described_below,_by_their_numbers_in_this_cell,_xyz_in_Å": "H 168: 0.00 0.00 0.00; O 82: 0.42 -0.85 -0.19; Zn 70: 0.80 -2.04 1.42; Zn 66: -0.75 -2.19 -1.24; O 118: -2.12 0.17 1.55; Zn 61: -0.88 1.52 -2.09; O 114: 0.22 0.23 -2.83; In 10: 1.70 -1.06 -2.13; O 147: -1.78 2.32 -0.58; Ga 27: -1.02 -0.14 2.97; O 90: 0.62 -0.95 3.00; O 138: 2.08 2.39 0.81; O 112: -2.54 -1.75 -1.48; O 79: -0.10 -3.44 0.17; Ga 40: 3.24 1.16 -0.01; In 17: -1.92 2.39 1.59; O 120: 3.20 -0.07 1.32; O 127: -0.46 1.66 3.01; O 84: 3.13 0.39 -1.65; In 19: -3.43 -1.15 0.48; In 1: 1.65 1.83 2.77; O 75: 2.68 -2.49 -0.97; O 128: 0.41 -2.73 -2.75; O 91: -2.84 0.85 -2.68", "atoms": [{"line": "O 1s of atom 82", "is": "a hydroxyl's O", "neighbours_(and_how_many_O_each_metal_has)": "Zn at 2.03 Å (4 O), Zn at 2.07 Å (4 O), In at 2.33 Å (6 O); H at 0.965 Å", "from_the_defect_Å": 0.97, "in_the_perfect_film": "Zn at 1.93 Å (4 O), Zn at 1.94 Å (3 O), Zn at 1.98 Å (4 O), In at 2.34 Å (6 O)", "moved_from_there_Å": 0.05, "initial-state_shift_in_r²SCAN_eV": 0.87, "of_which_the_change_from_the_perfect_film_eV": 0.92, "shift_with_the_hole_eV": {"r²SCAN": 1.58, "LAK": 1.73, "HSE06": 1.6}}, {"line": "Zn 2p of atom 61", "is": "the most changed metal within 4 Å", "neighbours": "O at 1.85, 1.93, 2.06 and 2.16 Å; nearest metal In at 2.98 Å", "from_the_defect_Å": 2.73, "in_the_perfect_film": "O at 1.88, 1.92 and 1.94 Å; nearest metal Zn at 2.99 Å", "moved_from_there_Å": 1.58, "initial-state_shift_in_r²SCAN_eV": 0.34, "of_which_the_change_from_the_perfect_film_eV": -0.36, "shift_with_the_hole_eV": {"r²SCAN": 0.23, "LAK": 0.23, "HSE06": 0.24}}], "other_atoms_within_4_Å": {"columns": "the atom (and its neighbours), its distance from the defect in Å, its initial-state shift in r²SCAN, and the change in that from the perfect film, in eV", "rows": ["Zn 70 (4 O) 2.61 0.10 0.29", "Zn 66 (4 O) 2.62 0.50 0.15", "O 118 (In2Ga) 2.64 0.20 -0.02", "O 114 (In2Zn) 2.85 -0.38 0.11", "In 10 (6 O) 2.92 -0.29 0.08", "O 147 (In3Zn) 2.98 0.17 -0.25", "Ga 27 (4 O) 3.14 0.23 -0.14", "O 90 (InGaZn, was In2GaZn) 3.21 -0.01 -0.16", "O 138 (In2Ga) 3.27 -0.09 0.05", "O 112 (InGaZn2) 3.42 0.68 -0.17", "O 79 (In2Zn2, was In3Zn) 3.44 0.16 0.27", "Ga 40 (4 O) 3.44 -0.23 -0.15", "In 17 (5 O) 3.46 0.58 0.01", "O 120 (In2Ga, was In2GaZn) 3.46 -0.28 -0.21", "O 127 (In2Ga, was In3Ga) 3.46 0.41 0.03", "O 84 (InGa2) 3.56 -0.14 0.06", "In 19 (6 O) 3.65 0.08 -0.05", "In 1 (4 O, was 6 O) 3.71 0.30 0.10", "O 75 (In3Zn) 3.78 -0.10 0.08", "O 128 (In3Zn) 3.90 0.20 0.13", "O 91 (In2GaZn, was In2Ga) 4.00 0.55 0.45"]}, "initial-state_shifts_in_r²SCAN_of_the_cell's_95_O_other_than_a_hydroxyl's": {"mean_change_from_the_perfect_film_of_the_13_within_4_Å_eV": 0.03, "greatest_eV": {"here": 0.82, "at_the_same_sites_in_the_perfect_film": 0.85}, "number_over_+0.8_eV": {"here": 1, "at_the_same_sites_in_the_perfect_film": 1}}, "rough_addition_to_the_shifts_beside_the_defect_if_it_were_alone,_with_no_background_or_free_carriers,_as_a_point_charge_in_the_film's_calculated_static_permittivity_eV": 0.21, "mean_seconds_for_one_hole_on_16_vCPUs,_with_the_last_two_starting_from_r²SCAN's_orbitals": {"the start in PBEsol": 309, "r²SCAN": 459, "LAK": 504, "HSE06": 3440}, "run_times": ["r²SCAN ground state, with core levels and field gradients, in VASP, 2 runs (168 to 169 atoms): 594 to 670 s each on 16 vCPUs (Intel Xeon).", "single points with a core hole in r²SCAN, then LAK, then HSE06, in VASP, 2 runs (169 atoms): 4,688 to 4,738 s each on 16 vCPUs (AMD EPYC, Intel Xeon).", "LAK ground state, with core levels and field gradients, in VASP (169 atoms): 710 s on 16 vCPUs (Intel Xeon).", "HSE06 ground state, with core levels and field gradients, in VASP (169 atoms): 3,522 s on 16 vCPUs (AMD EPYC)."]}